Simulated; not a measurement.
{"formula": "NaGe3P3", "space_group": "Pmc2_1", "property": "lattice thermal conductivity", "of": {"temperature_K": 600}, "method": {"name": "the phonons' Boltzmann equation with three-phonon, four-phonon and isotope scattering, and wave-like tunnelling between branches, on forces from r²SCAN", "program": "The DFT code, phono3py 4.13 and FourPhonon 1.3, with our own scripts for the force constants", "known_error": "In our test of r²SCAN near 300 K on 44 crystals that are bonded in three dimensions, it lay typically 13% above single crystals' measured values and 50% above polycrystals', and one in ten was off by a factor of 2."}, "notes": ["The conductivity is a mean over directions, for the perfect lattice as it is at 0 K, whether or not that survives to this temperature.", "The force constants were fitted to the forces in 100 randomly displaced supercells, with Born charges found by perturbation theory with r²SCAN.", "The strongest bonds set the cubic forces' share, which says little of a loosely held atom.", "The carriers' medians are weighted by the heat that each mode carries, and that of the free path needn't be the product of the other two. These medians follow whichever modes still carry the heat, so more scattering can raise them.", "The carriers' speed along a direction is only its part that way, and the figures that name no direction are of the mean.", "Branches are counted from the lowest at each wavevector.", "The phonons' mesh has 595 wavevectors, and a listed mode's share of the heat is that of all its equivalent wavevectors together. The modes nearest Γ also stand for the longer waves that the mesh misses, so their shares, and those of the lowest frequencies, depend on the mesh. The four-phonon rates are sampled at random, so the lifetime and share of a mode that is scattered mostly that way can be far off.", "Tunnelling between branches is in the conductivity, and is left out of the shares of the heat and of the medians.", "An element's sites are numbered in the order in which the structure lists them.", "Wavevectors q are in the reciprocal axes of the conventional cell.", "The remaining notes are on the crystal's structure and ground state.", "The gap in r²SCAN is typically 20 to 30% too narrow, by our tests."], "structure": {"cell": {"a": 3.63, "b": 8.412, "c": 10.444}, "sites": [["Na", "2a", 0, 0.1345, 0], ["Ge", "2a", 0, 0.2053, 0.2854], ["Ge", "2a", 0, 0.502, 0.8508], ["Ge", "2b", 0.5, 0.317, 0.5853], ["P", "2a", 0, 0.2725, 0.7209], ["P", "2b", 0.5, 0.129, 0.4226], ["P", "2b", 0.5, 0.434, 0.9875]], "relaxed_in": "r²SCAN", "starting_structure": "a measured one from the Crystallography Open Database"}, "values": {"conductivity_W_per_m_K": 1.9, "conductivity_by_axis_W_per_m_K": {"a": 4.4, "b": 0.44, "c": 0.99}, "isotopically_pure_conductivity_W_per_m_K": 2.0, "conductivity_in_100_nm_grains_W_per_m_K": 1.6, "conductivity_by_axis_within_one_100_nm_grain_W_per_m_K": {"a": 3.5, "b": 0.37, "c": 0.78}, "frequency_below_which_heat_is_carried_in_100_nm_grains_cm-1": {"50%": 67, "90%": 145}, "percent_of_heat_by_the_lowest_three_branches_in_100_nm_grains": 46, "lattice_thermal_diffusivity_mm2_per_s": 1.1, "isochoric_heat_capacity_MJ_per_m3_K": 1.77, "heat_carriers": {"median_free_path_nm": 12, "median_speed_km_per_s": 2.3, "median_lifetime_ps": 5.0, "percent_of_heat_capacity_that_carries_half_the_heat": 1.5}, "heat_carriers_along_the_best_direction": {"median_speed_km_per_s": 2.3, "median_lifetime_ps": 4.7, "percent_of_heat_capacity_that_carries_half_the_heat": 1.4}, "heat_carriers_along_the_worst_direction": {"median_speed_km_per_s": 1.2, "median_lifetime_ps": 7.0, "percent_of_heat_capacity_that_carries_half_the_heat": 0.2}, "frequency_below_which_heat_is_carried_cm-1": {"50%": 59, "90%": 133}, "percent_of_heat_by_frequency_cm-1": {"0 to 20": 12, "20 to 40": 21, "40 to 60": 17, "60 to 80": 20, "80 to 100": 11, "100 to 120": 5, "120 to 140": 5, "140 to 160": 3, "160 to 180": 2, "over 180": 4}, "percent_of_heat_by_branch": {"1": 15, "2": 20, "3": 19, "4": 8, "5": 9, "6": 6, "7 to 42": 22}, "modes_that_carry_the_most_heat": [{"branch": 3, "at": "q = (1/17, 0, 0)", "equivalent_wavevectors": 2, "frequency_cm-1": 33, "speed_km_per_s": 5.9, "lifetime_ps": 37, "percent_of_heat": 5.6}, {"branch": 2, "at": "q = (1/17, 0, 0)", "equivalent_wavevectors": 2, "frequency_cm-1": 16, "speed_km_per_s": 3.1, "lifetime_ps": 94, "percent_of_heat": 3.9}, {"branch": 2, "at": "q = (0, 0, 1/5)", "equivalent_wavevectors": 2, "frequency_cm-1": 19, "speed_km_per_s": 2.9, "lifetime_ps": 60, "percent_of_heat": 2.7}, {"branch": 3, "at": "q = (1/17, 0, 1/5)", "equivalent_wavevectors": 4, "frequency_cm-1": 41, "speed_km_per_s": 4.9, "lifetime_ps": 9.6, "percent_of_heat": 2.0}, {"branch": 3, "at": "q = (1/17, 1/7, 0)", "equivalent_wavevectors": 4, "frequency_cm-1": 35, "speed_km_per_s": 5.4, "lifetime_ps": 8.2, "percent_of_heat": 1.9}, {"branch": 3, "at": "q = (1/17, 1/7, 1/5)", "equivalent_wavevectors": 8, "frequency_cm-1": 43, "speed_km_per_s": 4.8, "lifetime_ps": 5.3, "percent_of_heat": 1.8}, {"branch": 1, "at": "q = (1/17, 1/7, 0)", "equivalent_wavevectors": 4, "frequency_cm-1": 18, "speed_km_per_s": 2.6, "lifetime_ps": 30, "percent_of_heat": 1.6}, {"branch": 5, "at": "q = (2/17, 0, 1/5)", "equivalent_wavevectors": 4, "frequency_cm-1": 68, "speed_km_per_s": 4.8, "lifetime_ps": 8.2, "percent_of_heat": 1.2}], "heat_capacity_weighted_anharmonic_linewidth_percent_of_frequency": 2.8, "cubic_forces_at_classical_thermal_displacements_percent_of_harmonic": 23, "four_phonon_percent_of_heat_carrying_phonons_scattering": 23, "tunnelling_percent_of_conductivity": 8}, "ground_state": {"method": "r²SCAN", "program": "dft", "energy_above_hull_meV_per_atom": 0, "magnetic_order": "none"}, "notes_on_the_results": {"notes": ["The conductivity would be 39% higher without four-phonon scattering, and 6% lower in the relaxation-time approximation.", "Our own correction for the longest sound waves, which phono3py's mesh samples poorly, gives 10% of the conductivity.", "The grains' walls are taken to scatter every phonon. The conductivity in grains includes 0.16 W/(m K) of tunnelling, which was calculated again with the walls' scattering added to the modes' widths. The values by axis within one grain include tunnelling.", "Tunnelling isn't calculated again for the mean values without four-phonon scattering and with one isotope of each element, but is held at 0.16 W/(m K).", "By the fitted force constants, the lowest optical mode at Γ is 47 cm⁻¹, moving the atoms mostly along b, with 71% of its kinetic energy on Ge (40% on Ge1 and 26% on Ge2) and 20% on P; and the lowest mode of the waves that double the cell, at q = (0, 1/2, 0), is 23 cm⁻¹, moving the atoms mostly along c, with 67% of its kinetic energy on Ge (27% on Ge2 and 22% on Ge3) and 27% on P (12% on P3). Under 40 cm⁻¹ the fit can be off by tens of cm⁻¹, and can hide a weak instability. A mode can be low because its atoms are heavy, so these shares needn't show which atom is held most loosely.", "A separate calculation of its harmonic spectrum, by frozen waves, found no imaginary mode at its own wavevectors."]}, "run_times": {"this_property": ["Drawing of randomly displaced supercells: 1 s on 4 vCPUs (AMD EPYC).", "r²SCAN single point, 104 runs: from 6 s (42 atoms, 2×2×2 k-mesh) to 39 s (70 atoms, 18 k-points) on 16 vCPUs, summing to 24 min.", "r²SCAN DFPT permittivity and Born charges with their ground state (14 atoms, 60 k-points, 420-point k-mesh for the density and further k-points of its own for the field's response): 94 s on 16 vCPUs (AMD EPYC).", "phono3py and FourPhonon, phonon Boltzmann transport with three-phonon scattering and randomly sampled four-phonon processes, after a fit of force constants to given forces (14 atoms, 595 three-phonon q-points): 6.7 min on 16 vCPUs (Intel Xeon).", "Together these used 8.5 vCPU-hours."]}}